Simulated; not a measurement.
{"formula": "Cu3ScS3", "space_group": "R-3", "property": "orbital make-up of the electronic states", "method": {"name": "r²SCAN, with Löwdin's projections of the states", "program": "our DFT code", "known_error": "In our tests on 61 crystals, our DFT code and VASP agreed within 0.05 eV on a centre and 1 point on a share nine times in ten, but another choice of orbitals often changes a share by 10 to 60% of itself, and typically moves a centre by 0.1 eV, or by 0.3 for an early metal's d and 0.7 for a metal's p."}, "notes": ["Our DFT code projects the states on free atoms' orbitals, made orthogonal by Löwdin's method, and our own script averages over energy, so counts and shares are approximate.", "A shell's centre is the mean energy of the middle 80% of its filled states, over all its element's atoms, and its marks are the means around their 10% and 90% points. Its count includes its share of the bonds, so a formally empty shell has one too.", "Energies are from the valence-band top, and states are counted down to −12 eV, or −17 for Sc 3d and S 3p. A shell may have gaps between its marks, so its centre is a mean and needn't be a level. Weight in a distant band can pull a mark far out, and the centre too.", "The shares of the highest filled and the lowest empty state are means over any states that are degenerate with them. Those within 0.3 eV can differ, since a flatter band nearby can outweigh that state.", "The rest of the states lies in shells that aren't named, such as most elements' outer s, or in no orbital, as between the atoms. Most metals' empty p shells aren't projected on, so their neighbours' counts and shares take in part of that weight.", "The d shell of Sc is wide enough to take in part of the neighbours' states, so its weight in the filled states can be too high.", "The remaining notes are on the crystal's structure and ground state.", "r²SCAN puts Cu's and Ag's filled d levels too high, so such a compound's gap is typically 0.6 to 1.1 eV too narrow, and can close."], "structure": {"cell": {"a": 6.534, "c": 18.449}, "sites": [["Cu", "18f", 0.0001, 0.335, 0.1239], ["Sc", "6c", 0, 0, 0.3337], ["S", "18f", 0.0014, 0.3388, 0.9204]], "relaxed_in": "r²SCAN", "starting_structure": "a calculated one from the Materials Project"}, "values": {"filled_shells": {"Cu 3d": {"electrons_per_atom": 9.7, "centre_eV": -2.46, "lower_mark_eV": -4.4, "upper_mark_eV": -1.1}, "Sc 3d": {"electrons_per_atom": 1.8, "centre_eV": null, "lower_mark_eV": null, "upper_mark_eV": -0.9}, "S 3p": {"electrons_per_atom": 4.9, "centre_eV": -4.45, "lower_mark_eV": -6.4, "upper_mark_eV": -1.0}}, "shares_within_0.3_eV_of_the_valence_band_top_percent": {"S 3p": 50, "Cu 3d": 43, "Sc 3d": 3, "the rest": 3}, "shares_within_0.3_eV_of_the_conduction_band_bottom_percent": {"Sc 3d": 75, "Cu 3d": 7, "S 3p": 7, "the rest": 11}, "shares_of_the_highest_filled_state_percent": {"S 3p": 58, "Cu 3d": 41, "Sc 3d": 1, "the rest": 1}, "shares_of_the_lowest_empty_state_percent": {"Sc 3d": 76, "Cu 3d": 8, "S 3p": 5, "the rest": 11}}, "ground_state": {"method": "r²SCAN", "program": "our DFT code", "energy_above_hull_meV_per_atom": 10, "magnetic_order": "none"}, "notes_on_the_results": {"notes": ["Part of Sc 3d lies far down, among the s bands, which pull its lower mark down to −9.8 eV, and can pull its centre too, which comes out at −3.58 eV, so neither is given as a value."]}, "run_times": {"this_property": ["Our DFT code, r²SCAN single point with density of states (14 atoms, 5×5×5 k-mesh, 10×10×10 k-mesh for the density of states): 23 s on 16 vCPUs (AMD EPYC)."]}}